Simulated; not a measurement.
{"formula": "Cu2ZnSnS4", "space_group": "P-42m", "property": "Seebeck coefficient against doping and temperature", "of": {"carriers": "holes"}, "method": {"name": "Boltzmann equation at a constant relaxation time, on HSE06's bands with spin–orbit coupling, as our own script fitted them to its levels and r²SCAN's", "program": "The DFT code and BoltzTraP2 26.3.1", "known_error": "In our tests on 16 doped crystals with gaps under 1 eV in r²SCAN, it missed 66 measured coefficients by 20 μV/K in the median, and nine in ten by under 70."}, "notes": ["BoltzTraP2 interpolated the bands from 204 k-points that symmetry leaves distinct, and misses further points near the edges by about 1 meV.", "Each mass is that of one parabolic band with as many holes and the same conductivity or Seebeck coefficient. Those are of the holes alone, and count the undoped crystal's own among them.", "The values without an axis are for grains of all orientations side by side.", "While one sign of carrier conducts, the coefficient depends on how the relaxation time changes with energy, and not on its length. The second set of values has scattering in proportion to the density of states, which in doped crystals missed measurements by more, nearly always falling short, and sometimes had the wrong sign.", "Doping only moves the Fermi level in the static crystal's bands, which is crude at 10²¹ per cm³. Phonon drag and polarons are left out, and whether the crystal can be so doped or so heated isn't calculated.", "The remaining notes are on the crystal's structure and ground state.", "r²SCAN puts Cu's and Ag's filled d levels too high, so such a compound's gap is typically 0.6 to 1.1 eV too narrow, and can close."], "caution": "Some of these results are doubtful; see the notes after them.", "structure": {"cell": {"a": 5.405, "c": 5.426}, "sites": [["Cu", "2e", 0.5, 0, 0], ["Zn", "1b", 0.5, 0.5, 0.5], ["Sn", "1c", 0, 0, 0.5], ["S", "4n", 0.2578, 0.2578, 0.2345]], "relaxed_in": "r²SCAN", "starting_structure": "a calculated one from the Open Quantum Materials Database"}, "values": {"net_doping_per_cm3": [1e+18, 1e+19, 1e+20, 1e+21], "seebeck_coefficient_microvolt_per_K": {"300 K": [556, 361, 184, 65], "600 K": [670, 472, 280, 119], "900 K": [626, 533, 338, 160]}, "seebeck_coefficient_with_scattering_by_density_of_states_microvolt_per_K": {"300 K": [462, 271, 115, 38], "600 K": [586, 390, 206, 72], "900 K": [-4, 444, 264, 101]}, "seebeck_coefficient_by_axis_microvolt_per_K": {"a": {"300 K": [553, 357, 180, 67], "600 K": [668, 470, 279, 121], "900 K": [628, 534, 340, 164]}, "c": {"300 K": [565, 370, 194, 63], "600 K": [675, 477, 284, 114], "900 K": [620, 530, 334, 151]}}, "conductivity_over_relaxation_time_1e18_per_ohm_m_s": {"300 K": [0.037, 0.37, 3.6, 33], "600 K": [0.035, 0.34, 3.4, 32], "900 K": [0.036, 0.33, 3.2, 31]}, "conductivity_over_relaxation_time_by_axis_1e18_per_ohm_m_s": {"a": {"300 K": [0.039, 0.39, 3.7, 33], "600 K": [0.035, 0.35, 3.5, 33], "900 K": [0.037, 0.33, 3.3, 31]}, "c": {"300 K": [0.033, 0.33, 3.3, 33], "600 K": [0.033, 0.33, 3.3, 31], "900 K": [0.034, 0.31, 3.1, 29]}}, "undoped_seebeck_coefficient_microvolt_per_K": {"600 K": -385, "900 K": -254}, "undoped_seebeck_coefficient_with_scattering_by_density_of_states_microvolt_per_K": {"600 K": -813, "900 K": -554}, "undoped_seebeck_coefficient_by_axis_microvolt_per_K": {"a": {"600 K": -380, "900 K": -250}, "c": {"600 K": -395, "900 K": -263}}, "undoped_conductivity_over_relaxation_time_1e18_per_ohm_m_s": {"600 K": 0.00042, "900 K": 0.02}, "undoped_conductivity_over_relaxation_time_by_axis_1e18_per_ohm_m_s": {"a": {"600 K": 0.00043, "900 K": 0.021}, "c": {"600 K": 0.00041, "900 K": 0.02}}, "undoped_carriers_of_each_sign_per_cm3": {"600 K": 3300000000000000.0, "900 K": 1.7e+17}, "fermi_level_below_the_valence_band_top_eV": {"300 K": [-0.09, -0.03, 0.04, 0.19], "600 K": [-0.25, -0.13, -0.01, 0.18], "900 K": [-0.44, -0.26, -0.08, 0.15]}, "conductivity_mass_in_electron_masses": {"300 K": [0.76, 0.76, 0.79, 0.86], "600 K": [0.82, 0.82, 0.83, 0.88], "900 K": [0.87, 0.87, 0.87, 0.92]}, "seebeck_mass_in_electron_masses": {"300 K": [1.6, 1.7, 1.8, 2.2], "600 K": [2.0, 2.0, 2.0, 2.2], "900 K": [2.1, 2.1, 2.1, 2.2]}, "highest_power_factor_over_relaxation_time_1e10_W_per_m_K2_s": {"300 K": 15, "600 K": 45, "900 K": 79}, "doping_at_that_power_factor_per_cm3": {"300 K": 5e+20, "600 K": 1e+21, "900 K": 1e+21}, "seebeck_coefficient_at_that_power_factor_microvolt_per_K": {"300 K": 97, "600 K": 121, "900 K": 160}, "with_a_coefficient_of_at_least_100_microvolt_per_K": {"highest_power_factor_over_relaxation_time_1e10_W_per_m_K2_s": {"300 K": 15}, "doping_at_that_power_factor_per_cm3": {"300 K": 4e+20}, "seebeck_coefficient_at_that_power_factor_microvolt_per_K": {"300 K": 100}}, "gap_of_these_bands_eV": 0.98}, "ground_state": {"method": "r²SCAN", "program": "dft", "energy_above_hull_meV_per_atom": 6, "magnetic_order": "none"}, "notes_on_the_results": {"notes": ["The bands are r²SCAN's, corrected by a fit to HSE06's own levels at 47 k-points. Near the edges the fit misses a point that is left out of it by about 4 meV, on average.", "The bands have a gap of 0.98 eV, against a gap of 0.18 eV in r²SCAN with spin–orbit coupling. HSE06 was made self-consistent on a thin k-mesh, which can widen a narrow gap by about 0.05 eV.", "Within 0.3 eV of their top, the valence bands have maxima at Γ (one valley), at Γ (one valley, 0.02 eV lower) and at Γ (one valley, 0.11 eV lower).", "The undoped crystal's own electrons and holes change the coefficient by 10 μV/K or more up to 10¹⁸ per cm³ at 900 K, and the second set's often at heavier doping and lower temperature too. Those values hang on the gap, and on giving electrons and holes the same relaxation time.", "The undoped values hang on the gap, and the coefficient above all on the assumption that electrons and holes have the same relaxation time. At 600 K they hold only for a perfect crystal, since a real one's defects can outnumber so few carriers. At 600 K the coefficient can be tens of μV/K off, since the sums count no state over 18 kT from the Fermi level. At 300 K the gap is too wide for the sums to give them.", "The highest power factor is sought among the dopings of 10¹⁷ to 10²¹ per cm³ that give the coefficient the carriers' own sign, and leave the Fermi level within 0.5 eV of the gap. At 900 K it is still rising at one of those limits. At 300 K its coefficient is under 100 μV/K in size, so the carriers' own conduction of heat would leave a poor thermoelectric."]}, "run_times": {"this_property": ["r²SCAN+SOC single point with band energies, 4 runs (8 atoms, 108 k-points): from 13 s (bands at 36 k-points) to 27 s (bands at 73 k-points) on 16 vCPUs (Intel Xeon), summing to 80 s.", "r²SCAN+SOC single point with band energies, 4 runs (8 atoms, 108 k-points): from 15 s to 38 s (both of those: bands at 6 k-points) on 4 vCPUs (Intel Xeon), summing to 2.1 min.", "Gaussian-process model of a hybrid's correction to the bands, 3 runs: 1 to 2 s each on 4 vCPUs (Intel Xeon), summing to 4 s.", "HSE06+SOC single point with band energies, 2 runs (8 atoms, 3×3×3 k-mesh, light settings): 76 s (bands at 18 k-points) and 2.8 min (bands at 23 k-points) on 16 vCPUs (Intel Xeon).", "BoltzTraP2, band interpolation and Boltzmann transport (8 atoms, 10 bands, 204 irreducible k-points): 10 s on 4 vCPUs (Intel Xeon).", "BoltzTraP2, band interpolation and search for valleys (8 atoms, 10 bands, 204 irreducible k-points): 10 s on 4 vCPUs (Intel Xeon).", "Together these used 97 vCPU-minutes."]}}